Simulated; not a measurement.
{"material": "amorphous SiO₂/largely crystalline HfO₂ with an oxide layer of 75% Ti and 25% Ce", "family": "dipole layers between amorphous silica and largely crystalline hafnia", "design": {"dopant": "Ti", "codopant": "Ce", "share": 25}, "added_cations_1e14_per_cm2": {"Ce": 1.81, "Ti": 5.44}, "method": "Learned potentials made this structure. NEP89 quenched the two films, and PET-MAD relaxed them, and then, with every mass set to 25 u, melted the middle of the stack at 5000 K, held it at 3200 K for 4.5 ps, cooled it to 1400 K in 9 ps and then to 100 K, and relaxed it. r²SCAN in our DFT code at 500 eV (PAW, Γ point, dipole correction) then relaxed it for up to 12 steps, towards 0.12 eV/Å. Atoms tagged 0 stayed where the potentials put them, and those tagged 2 moved as one body. The undoped stacks' and crystalline oxides' values were calculated beforehand in our DFT code, with the same PAW files. A threshold shift is the vacuum step of a blank, which is the same stack with a layer of HfO₂, less this stack's.", "check_against_measurements": {"summary": "This method missed its check against measured shifts twice. At first, against the stack with no layer, only three of La, Al, Y, Mg and Sc had the right sign, where four were asked. The blank was brought in after that, and Ti, Ta, Sr and three lanthanides were tried, the last with Y standing in for them in the melt. Differences between layers were then 0.32 V off (root mean square), where 0.25 was allowed and predicting no change gives 0.44. Against the blank, ten of the 11 shifts were too negative, and two of the three measured as positive weren't reproduced. The most negative shift was about twice the largest reported for it, and for the four new elements with negative measured shifts, differences were no better than predicting none. So the check supports a large change's direction, and not its size. Most measured doses are unknown, and two values are inferred from abstracts. The other elements, and the gap, thickness and energy, are unchecked.", "properties": {"threshold shift": {"bar": "missed, with differences between layers 0.32 V off, where 0.25 was allowed and predicting no change gives 0.44, and two of three measured positive shifts not reproduced", "least_change_taken_as_resolved": "0.75 V"}}}, "limits": "There is no silicon channel, gate metal or fixed charge, and the layer was put at the interface by hand. The potentials have no explicit long-range electrostatics. PET-MAD's energies favour large dipoles more than r²SCAN's do, so it probably exaggerates differences between layers. The slab's free faces can set its gap. The melt's height is fixed by an assumed volume for each oxide, which the added thickness mostly repeats.", "zero_of_the_shifts": "The blank only adds HfO₂ to HfO₂, which should shift nothing, yet its vacuum step lies 0.26 ± 0.05 V from that of the stack with no layer, for an unknown cause. So the zero of these shifts is unsure by about that much, and those from the blank were mostly more negative than the measured ones.", "cells": 122, "threshold_shift_V": {"mean": -0.278, "standard_error": 0.061}, "added_thickness_angstrom": {"mean": 2.572, "standard_error": 0.022}, "slab_gap_r2SCAN_plus_HSE06_opening_eV": {"mean": 2.849, "standard_error": 0.054}, "energy_per_cation_from_crystalline_oxide_eV": {"mean": 0.247, "standard_error": 0.031}, "single_cells_shifts_V": [-0.05, -0.97, 0.32, -0.0, -0.37, 0.26, 0.69, -1.44, -0.26, -1.23, -1.25, -0.92, 0.31, -0.51, -0.15, -0.94, -0.7, 0.1, 0.25, -0.88, -0.46, 0.17, -0.92, 0.0, 1.09, -0.13, -0.84, -0.48, -0.46, 0.41, -1.14, -0.87, 1.75, 1.12, -1.92, -0.45, 0.03, -1.44, -0.72, -0.52, -0.33, -0.26, -0.34, -0.82, 0.34, 0.85, 0.15, -0.04, -0.17, -0.52, -0.69, -0.16, 1.03, 0.19, -0.8, -0.79, -1.17, -0.93, -0.08, 0.67, 0.46, -0.88, -0.37, -0.33, 0.46, 0.48, -1.01, 0.54, -0.4, 0.72, -0.15, -0.29, 0.34, -1.22, -0.24, -2.88, 0.35, -0.06, -1.23, 0.15, -0.24, -0.38, -1.18, -0.28, 0.3, -0.8, -0.66, 0.03, -0.85, -0.2, -0.65, -1.42, -0.0, -0.35, -0.07, -0.44, -0.29, 0.53, 0.35, -0.27, -0.57, -0.43, -0.99, -0.03, -0.0, -0.8, 0.28, -0.2, 1.05, -1.09, -1.12, 0.09, 0.28, 0.74, -0.39, -0.1, 0.18, -0.16, -0.57, -0.48, 0.58, -0.36], "report": "Means over 122 cells, each ± its standard error. Learned potentials melted, quenched and relaxed them, and r²SCAN relaxed their middles further.\nLeft out: 6 because the gap was under 0.2 eV.\nThreshold shift from the blank: −0.28 ± 0.06 V. Single cells scatter by 0.68 V, with quartiles of −0.77, −0.27 and +0.17 V.\nThat is a dipole of −0.10 ± 0.02 D for each added cation, counted positive where the hafnia's side is positive.\nFrom the stack with no layer, the shift would be −0.01 ± 0.07 V. The check against measurements didn't settle which zero is better.\nFormal ionic charges on the same atoms, with no electronic screening, would give −1.02 ± 0.33 V from the blank.\nIn 4 of the cells, HSE06 at fixed atoms moves the shift by −0.03 ± 0.03 V. That isn't included.\nNo measured shift was compared for Ce.\nMeasured with Ti alone, in other stacks: about +0.25 V for 1 nm of its oxide (Maeng et al., Applied Physics Letters 96, 082905, 2010).\nCe: effective coordination number 4.8, with Ce–O bonds of 2.22 Å. Of its oxygens, 32% also bind Si and 55% Hf. Its depths have a standard deviation of 2.1 Å.\nTi: effective coordination number 4.4, with Ti–O bonds of 1.87 Å. Of its oxygens, 31% also bind Si and 57% Hf. Its depths have a standard deviation of 1.9 Å.\nAgainst the stack with no layer, Si–O–Si bridges change by −2.2 ± 0.2 a cell, and oxygens on just one Si by +4.4 ± 0.4. Against the blank, whose HfO₂ itself opens about two bridges, they change by −0.1 ± 0.2 and +0.3 ± 0.4.\nThickness added to the stack with no layer: +2.57 ± 0.02 Å. The melt was held 2.52 Å taller, by an assumed 34.7 Å³ for each added cation with its oxygen, so this thickness mostly repeats an input.\nGap of the whole slab: 2.85 ± 0.05 eV, against 5.10 in the blank. It is r²SCAN's mean of 1.40 eV, plus the 1.45 eV that HSE06 adds in 4 of the cells.\nIn r²SCAN the highest filled state lies 94% on O, with 41% in the two unmelted outer layers. In r²SCAN the lowest empty state lies 96% on Ce, with 0% in the two unmelted outer layers. A state's shares are as our DFT code divides it among the atoms, and another division would give other shares.\nEnergy to take in a cation from CeO₂ (space group 225, relaxed in r²SCAN in VASP) and TiO₂ (space group 136, relaxed in r²SCAN in VASP): +0.25 ± 0.03 eV. It includes what the fast quench leaves in the glass.\nr²SCAN's root mean square force on the melted atoms was 0.22 eV/Å before it relaxed them. The largest force left in a cell has a median of 0.10 eV/Å, and is at most 1.76.", "run_times": ["melt and quench of 2 cells with the learned potential PET-MAD, 64 runs (168 atoms): 2,931 to 5,860 s each on 4 vCPUs (AMD EPYC).", "r²SCAN relaxation in our DFT code, 128 runs (168 atoms): 215 to 11,271 s each on 16 vCPUs (AMD EPYC, Intel Xeon).", "HSE06 single point in our DFT code, 4 runs (168 atoms): 455 to 694 s each on 16 vCPUs (AMD EPYC)."]}